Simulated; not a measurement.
{"formula": "Y2Ta4In3C3", "space_group": "C2/c", "property": "electric field gradients and quadrupole couplings", "method": {"name": "r²SCAN", "program": "dft", "known_error": "In our tests on 74 crystals, 83 quadrupole couplings of various elements lay typically 10% from the measured ones, and within 25% four times in five, though small ones can be far off."}, "notes": ["The gradients are for atoms at rest. Vzz is the tensor's principal value of largest size. A coupling is the size of eQVzz/h, for the isotope's tabulated quadrupole moment Q (Stone, IAEA, INDC(NDS)-0833, 2021). A site's number counts its element's sites in the structure's order.", "Spin–orbit coupling is left out, which can move the gradients at and beside Ta and In. In our tests it moved some heavy elements' by next to nothing, and Bi's in Bi₂Se₃ by over half."], "caution": "Some of these results are doubtful; see the notes after them.", "structure": {"cell": {"a": 10.022, "b": 5.772, "c": 14.765, "beta": 103.41}, "sites": [["Y", "8f", 0.0403, 0.0783, 0.8908], ["Ta", "8f", 0.1086, 0.401, 0.0725], ["Ta", "8f", 0.233, 0.425, 0.4275], ["In", "4e", 0, 0.4601, 0.25], ["In", "8f", 0.2293, 0.1433, 0.2533], ["C", "4c", 0.25, 0.25, 0], ["C", "8f", 0.0873, 0.2622, 0.5]], "relaxed_in": "r²SCAN", "starting_structure": "a calculated one from the Open Quantum Materials Database"}, "values": {"sites": {"Y": {"Vzz_1e21_V_per_m2": 3.37, "asymmetry": 0.84}, "Ta1": {"Vzz_1e21_V_per_m2": 15.6, "asymmetry": 0.33, "isotope": "181Ta", "quadrupole_coupling_size_MHz": 1194, "highest_NQR_line_MHz": 253}, "Ta2": {"Vzz_1e21_V_per_m2": 16.0, "asymmetry": 0.21, "isotope": "181Ta", "quadrupole_coupling_size_MHz": 1224, "highest_NQR_line_MHz": 261}, "In1": {"Vzz_1e21_V_per_m2": -17.6, "asymmetry": 0.01, "Vzz_axis": "at 89° to its shortest bond (to In)", "isotope": "115In", "quadrupole_coupling_size_MHz": 329, "highest_NQR_line_MHz": 54.8}, "In2": {"Vzz_1e21_V_per_m2": -19.1, "asymmetry": 0.07, "Vzz_axis": "at 88° to its shortest bond (to In)", "isotope": "115In", "quadrupole_coupling_size_MHz": 356, "highest_NQR_line_MHz": 59.3}, "C1": {"Vzz_1e21_V_per_m2": 1.66, "asymmetry": 0.1}, "C2": {"Vzz_1e21_V_per_m2": -0.97, "asymmetry": 0.27}}}, "ground_state": {"method": "r²SCAN", "program": "dft", "energy_above_hull_meV_per_atom": 92, "magnetic_order": "none"}, "notes_on_the_results": {"notes": ["By Löwdin's projections, In1's p orbital along the axis of Vzz holds 1.04 electrons, and the two across it 0.72 each on average; In2's p orbital along the axis of Vzz holds 1.04 electrons, and the two across it 0.73 each on average. These counts move charge from anions to cations, so they compare only between sites with like neighbours, and to about 0.03 electron. In our tests such counts followed large changes of a gradient, but not always those of about 10%.", "At Y, Ta1, Ta2, C1 and C2, a coarser mesh of k-points may change the gradient by up to a quarter, or by 0.04 × 10²¹ V/m² where it is small.", "Where the asymmetry is near 1, Vzz's sign and axis say little."]}, "run_times": {"this_property": ["r²SCAN single point with electric field gradients, 2 runs (24 atoms): 32 s (243 k-points) and 56 s (484 k-points) on 16 vCPUs (Intel Xeon).", "r²SCAN single point (24 atoms, 243 k-points): 49 s on 16 vCPUs (Intel Xeon).", "Together these used 37 vCPU-minutes."]}}